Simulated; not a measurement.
{"material": "amorphous Sn₆₉In₂₂Ga₉ oxide", "nominal_atomic_percent": {"Ga": 3.16, "In": 7.73, "O": 64.85, "Sn": 24.25}, "how_its_cells_were_made": "The learned potential PET-MAD-S 1.6 cooled 6 melts of about 99 atoms (starting temperature 3400 to 3800 K) at 75 to 83 K/ps, with its pressure corrected to DFT's, to 45% of their starting temperature, and then to 300 K in a few ps. VASP, in r²SCAN+rVV10 without spin, then relaxed each glass's atoms and volume at 0 K. Springs kept the hot anions from pairing. So fast a quench leaves more disorder than a real glass has, and the composition may really crystallise or unmix.", "cell": "Number 4 of 5. One cell's values scatter about the glass's.", "atoms_in_the_cell": {"Ga": 3, "In": 7, "O": 63, "Sn": 24}, "structure": {"method": "A learned potential's quench, last relaxed in r²SCAN+rVV10 by our DFT code.", "cubic_cell_side_angstrom": 10.807, "positions_angstrom": {"Ga": [[6.83, 2.03, 8.61], [6.85, 6.25, 6.19], [3.75, 8.66, 1.78]], "In": [[6.8, 10.59, 6.16], [8.55, 0.23, 3.38], [4.94, 1.27, 2.45], [9.56, 2.17, 5.91], [9.92, 3.59, 2.86], [9.5, 8.74, 6.17], [1.64, 3.78, 6.21]], "O": [[3.4, 9.65, 9.8], [8.64, 1.7, 7.86], [6.9, 10.22, 2.4], [9.87, 1.29, 10.32], [1.75, 7.29, 9.13], [3.57, 7.87, 7.25], [7.95, 3.08, 10.01], [6.23, 3.24, 2.78], [2.67, 6.78, 5.01], [8.6, 6.84, 6.1], [2.1, 7.92, 2.36], [4.67, 8.66, 3.39], [0.62, 9.66, 10.67], [7.85, 9.46, 4.72], [1.78, 1.27, 10.6], [2.25, 1.33, 5.3], [8.2, 6.69, 3.45], [0.59, 3.94, 9.98], [3.24, 2.39, 2.04], [10.18, 10.77, 5.45], [5.95, 3.67, 8.46], [2.57, 5.18, 7.49], [10.27, 7.2, 1.1], [10.45, 8.0, 4.37], [8.74, 4.05, 4.72], [6.22, 4.71, 0.37], [2.22, 9.5, 4.81], [8.87, 4.57, 8.15], [4.31, 5.79, 2.72], [9.69, 8.01, 8.68], [7.02, 0.43, 9.45], [8.69, 4.56, 1.5], [3.99, 7.41, 0.48], [8.12, 6.47, 10.27], [0.06, 2.39, 4.3], [3.4, 2.82, 7.2], [10.06, 10.07, 2.31], [0.38, 5.62, 6.14], [6.78, 7.71, 1.53], [0.71, 8.62, 6.83], [5.92, 7.55, 5.27], [4.54, 5.92, 9.4], [0.24, 5.39, 3.27], [5.88, 8.71, 9.66], [3.72, 3.63, 10.31], [7.75, 1.48, 5.01], [2.3, 5.04, 1.24], [6.12, 1.47, 0.77], [6.08, 4.64, 5.85], [2.71, 0.12, 7.49], [2.38, 3.92, 4.26], [1.6, 0.16, 2.58], [8.77, 1.91, 2.14], [8.06, 9.59, 7.55], [8.35, 9.44, 10.5], [0.21, 2.73, 7.27], [6.74, 6.56, 8.03], [4.81, 10.12, 5.81], [5.01, 1.84, 4.56], [5.88, 1.35, 7.15], [4.52, 10.27, 1.26], [0.13, 10.79, 8.17], [0.61, 2.53, 1.76]], "Sn": [[7.25, 4.96, 9.29], [1.99, 3.22, 0.39], [3.98, 7.87, 9.29], [9.78, 6.04, 4.71], [1.72, 6.91, 6.99], [6.7, 8.28, 3.44], [9.93, 3.12, 8.99], [8.41, 6.54, 1.44], [4.02, 4.24, 8.43], [6.65, 3.22, 4.67], [0.13, 7.75, 10.18], [0.85, 9.14, 3.3], [0.2, 0.58, 1.05], [9.03, 10.78, 9.05], [7.33, 3.04, 1.13], [1.84, 10.62, 9.29], [1.88, 2.07, 3.46], [1.19, 10.54, 6.25], [3.97, 8.34, 5.26], [4.35, 5.42, 0.75], [4.06, 1.18, 6.27], [7.69, 8.05, 9.07], [2.35, 5.73, 3.23], [6.4, 10.21, 0.34]]}}, "density": {"method": "The volume that VASP's r²SCAN+rVV10 gave after the learned potential's quench.", "known_error": "It was 4% from the measured density (root mean square) in 45 oxide glasses and dense films.", "g_per_cm3": 6.41}, "thermal_conductivity": {"method": "Calculated by the harmonic theory of Allen and Feldman, in r²SCAN+rVV10 without spin, by our plane-wave PAW DFT code. That relaxed the cell's atoms again at its volume, to 0.003 eV/Å, and found its force constants by perturbation theory, at 500 eV and Γ. They were interpolated to 4×4×4 wavevectors, with the long-ranged forces of the Born charges. A mode's diffusivity sums its couplings to the others by the heat flux, and we gave that sum's delta function a Gaussian's standard deviation of 1.1 meV, which is four spacings of the lower half of the modes. The modes have Bose–Einstein statistics, and the structure is frozen at every temperature. Anharmonicity, the long free paths of sound waves, any electrons' heat and a film's interfaces are left out.", "known_error": "It usually reads low, and it failed its check on films. For about 55 bulk oxide glasses at room temperature, it gave a median 0.8 of the measured value, and 0.65 to 1.1 for eight in ten. About a quarter of those were measured as diffusivities, which we multiplied by our own heat capacities. For 19 oxide and nitride films the median was 0.8 too, but that range was 0.5 to 1.6, and it predicted the changes between one laboratory's films no better than assuming none. In–Zn and In–Ga–Zn oxides read 0.45 to 0.75, and no oxide of Hf or Zr could be checked. Other temperatures are nearly unchecked, and the cold values can be much lower still, as Si₃N₄'s was at 100 K.", "at_300_k_w_per_m_k": 0.798, "along_x_y_and_z_at_300_k_w_per_m_k": [0.755, 0.785, 0.852], "by_temperature_w_per_m_k": {"100 K": 0.44, "150 K": 0.582, "200 K": 0.68, "250 K": 0.749, "300 K": 0.798, "400 K": 0.858, "500 K": 0.891, "600 K": 0.911}}, "dielectric_response": {"method": "Perturbation theory in r²SCAN+rVV10 by our DFT code, on a shifted 2×2×2 mesh, with the ions' part from the harmonic modes at Γ. One soft mode can dominate that part in a cell.", "known_error": "These weren't themselves checked against measurements. In 356 oxide cells both constants were a median 2% above those of a method in VASP, whose static constant erred by about 25% against measured oxides. That one was 1.6 to 1.8 times too high for five of nine films with much La or Zr, and only 0.4 to 0.6 of the four highest measured constants, those of Nb₂O₅, SrTa₂O₆, LaLuO₃ and a bismuth borate.", "electronic_dielectric_constant": 4.21, "static_dielectric_constant": 13.3, "mean_born_charges_e": {"Ga": 3.1, "In": 3.28, "O": -2.06, "Sn": 4.07}}, "notes_on_the_results": {"remarks": ["One melt gave no relaxation. The relaxation stalled."]}, "run_times": ["r²SCAN+rVV10 relaxation, perturbation theory with a field and Allen–Feldman sums in our DFT code (97 atoms): 685 s on 16 vCPUs (AMD EPYC)."]}